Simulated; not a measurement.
{"material": "amorphous Be₀.₉Zr₀.₁O₁.₁ on GaN", "family": "amorphous insulators on GaN and silicon carbide", "design": {"channel": "GaN", "host": "Be", "guest": "Zr", "share": 0.1, "nitrogen": 0}, "what": "one cell of amorphous Be₀.₉Zr₀.₁O₁.₁", "formula": "Be60Zr7O74", "method": "Quenched from the melt with the learned potential PET-MAD, which also gave the vibrations, and relaxed with its cell in r²SCAN (our DFT code). The gap with vibrations is from one snapshot, so its difference from the gap at rest is noisy. A gap is at Γ. It passes over one filled level for every 20 anions, and up to as many empty ones that are spread over fewer than ten atoms. The optical permittivity is from r²SCAN in VASP.", "check_against_measurements": {"summary": "Barriers for holes were compared with 18 photoemission values from three groups, mostly of simple oxides on GaN. A change of insulator within one group's values was 0.63 eV off, against 1.03 eV for predicting no change, but among the metal oxides alone it was hardly better than predicting no change. Barriers for electrons failed the same check (1.6 eV off, no better than no change), and oxynitrides, the interface's own dipole and the other properties are unchecked.", "properties": {"barrier for holes": {"bar": "missed, with an error in a change of 0.63 eV, where 0.5 was allowed and predicting no change gives 1.03", "least_change_taken_as_resolved": "0.65 eV"}}, "failed": {"barrier for electrons": "an error in a change of 1.63 eV, against a bar of 0.50 and 1.60 for predicting no change"}}, "known_limit": "Against 12 measured cases on GaN and SiC, ten of this method's conduction edges were within about 0.8 eV, as often high as low. MgO's was about 3 eV too low, and that of an oxide of Al and Ti 1.5 eV too high. So a change in the barrier for electrons between insulators was no better than predicting none.", "caveats": ["By our own rule, a cell is partly crystallised if its cations' strongest Bragg peak is over half a perfect crystal's. Glassy ones have 0.15 to 0.4 of it, and some lie between.", "The hybrid's gaps of these glasses can miss those of real films by about 2 eV either way. Silica's is 9.9 eV against a measured 8.9 (Afanas'ev and Stesmans, 2000), and MgO's barriers on GaN are 2.3 eV for holes and 0.1 for electrons, against a measured 1.2 and 2.8 (Supardan and colleagues, 2019)."], "quench_ps": 14.7, "partly_crystallised": false, "density_g_cm3": 2.909, "optical_permittivity_zz": 2.974, "gap_ev": {"r2scan": 5.086, "hse06": 6.076, "dielectric_dependent_pbe0": 7.534, "dielectric_dependent_pbe0_with_vibrations": 7.536}, "cations": {"Be": {"anions_around": 3.45, "median_bond_angstrom": 1.584}, "Zr": {"anions_around": 6.571, "median_bond_angstrom": 2.172}}, "largest_force_left_ev_angstrom": 0.051, "structure_from_learned_potential": {"lattice_angstrom": [[11.061, 0.0, 0.0], [0.0, 11.061, 0.0], [0.0, 0.0, 11.061]], "sites_fractional": [["O", 0.4423, 0.212, 0.8078], ["O", 0.5525, 0.852, 0.7589], ["Zr", 0.9904, 0.9543, 0.8558], ["Be", 0.0646, 0.0387, 0.1491], ["O", 0.2169, 0.7362, 0.5431], ["Be", 0.3459, 0.6707, 0.5189], ["O", 0.105, 0.503, 0.6548], ["O", 0.163, 0.7456, 0.0114], ["O", 0.3015, 0.9323, 0.399], ["O", 0.2022, 0.9836, 0.1638], ["Be", 0.5465, 0.2016, 0.0893], ["O", 0.3759, 0.8328, 0.1925], ["O", 0.1376, 0.549, 0.2769], ["Be", 0.7571, 0.0336, 0.8284], ["Be", 0.5933, 0.3771, 0.5277], ["Be", 0.9984, 0.4445, 0.9789], ["Zr", 0.0551, 0.6894, 0.6188], ["O", 0.0912, 0.5225, 0.038], ["Be", 0.2252, 0.0357, 0.8084], ["O", 0.932, 0.0033, 0.2102], ["Be", 0.3724, 0.053, 0.4257], ["Be", 0.2348, 0.4382, 0.6224], ["O", 0.0198, 0.9959, 0.6743], ["Be", 0.3927, 0.6552, 0.88], ["O", 0.5538, 0.0776, 0.6637], ["Be", 0.183, 0.7832, 0.8657], ["Be", 0.0701, 0.6766, 0.3125], ["O", 0.1703, 0.9474, 0.9036], ["Be", 0.656, 0.4114, 0.7366], ["O", 0.0928, 0.186, 0.1498], ["O", 0.4659, 0.6204, 0.7635], ["Be", 0.0975, 0.2929, 0.4889], ["O", 0.3116, 0.597, 0.1369], ["O", 0.4109, 0.1807, 0.0654], ["Be", 0.7176, 0.2611, 0.1523], ["O", 0.0097, 0.3034, 0.9418], ["Be", 0.3013, 0.2233, 0.4918], ["O", 0.537, 0.4412, 0.4094], ["O", 0.3289, 0.7864, 0.8635], ["Be", 0.7354, 0.5957, 0.5998], ["O", 0.5152, 0.0946, 0.4116], ["Be", 0.8771, 0.7466, 0.4455], ["Be", 0.5548, 0.7931, 0.466], ["O", 0.7322, 0.0188, 0.346], ["Be", 0.8618, 0.7129, 0.2163], ["O", 0.8936, 0.5699, 0.6244], ["O", 0.1819, 0.7679, 0.3099], ["O", 0.5841, 0.7437, 0.3351], ["O", 0.7566, 0.6207, 0.2132], ["Be", 0.4236, 0.5159, 0.437], ["Be", 0.1327, 0.2553, 0.8766], ["O", 0.3425, 0.9915, 0.7581], ["Be", 0.6166, 0.0917, 0.3167], ["Be", 0.8805, 0.0765, 0.1057], ["Be", 0.4228, 0.8919, 0.8219], ["O", 0.246, 0.3032, 0.9314], ["Be", 0.3105, 0.4319, 0.8885], ["O", 0.6218, 0.1626, 0.1963], ["Be", 0.9145, 0.9484, 0.5978], ["Be", 0.8025, 0.489, 0.2129], ["Be", 0.1824, 0.4174, 0.2869], ["O", 0.5133, 0.4902, 0.1791], ["Be", 0.0297, 0.7531, 0.0566], ["O", 0.0723, 0.7731, 0.7781], ["O", 0.6401, 0.3, 0.0281], ["Zr", 0.807, 0.3002, 0.8996], ["O", 0.6811, 0.6967, 0.6747], ["O", 0.8584, 0.1276, 0.8078], ["O", 0.8431, 0.2131, 0.0866], ["O", 0.297, 0.1683, 0.3596], ["Be", 0.7151, 0.9873, 0.4793], ["Be", 0.4079, 0.091, 0.6952], ["Be", 0.9967, 0.2114, 0.0497], ["Be", 0.9685, 0.4634, 0.6761], ["O", 0.336, 0.4133, 0.7408], ["O", 0.3476, 0.5304, 0.5598], ["Be", 0.2551, 0.6315, 0.269], ["Be", 0.7571, 0.5581, 0.9061], ["O", 0.9332, 0.8249, 0.988], ["Zr", 0.3077, 0.8809, 0.0335], ["O", 0.9349, 0.4529, 0.2027], ["Zr", 0.8259, 0.2202, 0.6197], ["Be", 0.6206, 0.7502, 0.9834], ["Be", 0.2114, 0.6009, 0.021], ["Be", 0.8343, 0.9459, 0.29], ["O", 0.625, 0.8968, 0.5268], ["O", 0.6775, 0.8743, 0.0202], ["O", 0.7087, 0.2737, 0.4881], ["O", 0.8932, 0.358, 0.7325], ["Be", 0.4193, 0.307, 0.7057], ["Be", 0.591, 0.9699, 0.9644], ["Be", 0.8873, 0.5542, 0.4752], ["Be", 0.2633, 0.8896, 0.2678], ["O", 0.0091, 0.2137, 0.5687], ["O", 0.4672, 0.732, 0.5525], ["O", 0.1404, 0.1492, 0.784], ["Be", 0.7659, 0.3536, 0.3924], ["Be", 0.3811, 0.4606, 0.1225], ["Zr", 0.4801, 0.6761, 0.1972], ["O", 0.8822, 0.4182, 0.4285], ["Be", 0.3812, 0.2585, 0.9423], ["O", 0.6799, 0.2683, 0.7535], ["Be", 0.0369, 0.5451, 0.1642], ["O", 0.9922, 0.6894, 0.1789], ["O", 0.2217, 0.3208, 0.5441], ["Be", 0.7971, 0.823, 0.9504], ["Be", 0.7136, 0.6924, 0.3378], ["O", 0.3566, 0.1185, 0.5645], ["O", 0.4301, 0.4016, 0.9791], ["O", 0.8637, 0.4774, 0.9512], ["O", 0.6588, 0.4609, 0.8697], ["O", 0.091, 0.3363, 0.3561], ["Be", 0.568, 0.4063, 0.969], ["O", 0.8319, 0.8057, 0.3177], ["Be", 0.5362, 0.7128, 0.68], ["O", 0.2903, 0.374, 0.207], ["O", 0.7683, 0.6382, 0.4578], ["Be", 0.9738, 0.3997, 0.325], ["Be", 0.5792, 0.16, 0.7867], ["O", 0.989, 0.6501, 0.426], ["O", 0.9271, 0.8195, 0.5549], ["O", 0.7985, 0.8982, 0.8151], ["Be", 0.5056, 0.157, 0.5409], ["Be", 0.0646, 0.1274, 0.6678], ["Zr", 0.2687, 0.1951, 0.1868], ["O", 0.7171, 0.3778, 0.2567], ["O", 0.5008, 0.6942, 0.0132], ["O", 0.6596, 0.4705, 0.6156], ["O", 0.492, 0.2964, 0.588], ["O", 0.2838, 0.5671, 0.9071], ["O", 0.6416, 0.0767, 0.8894], ["O", 0.811, 0.0401, 0.5706], ["O", 0.4548, 0.9491, 0.9613], ["Be", 0.5814, 0.4305, 0.281], ["O", 0.9844, 0.0638, 0.0087], ["Be", 0.2288, 0.8223, 0.4356], ["Be", 0.6999, 0.7844, 0.7751], ["Be", 0.3991, 0.5295, 0.6916], ["O", 0.73, 0.6964, 0.908], ["Be", 0.576, 0.9386, 0.6484], ["O", 0.3668, 0.6197, 0.3591]]}, "structure_after_r2scan": {"lattice_angstrom": [[10.971, 0.021, 0.036], [0.021, 11.119, -0.087], [0.036, -0.087, 11.059]], "sites_fractional": [["O", 0.4399, 0.2117, 0.805], ["O", 0.5543, 0.8534, 0.7591], ["Zr", 0.9928, 0.957, 0.8536], ["Be", 0.0665, 0.0379, 0.1492], ["O", 0.2161, 0.7357, 0.5436], ["Be", 0.3455, 0.6706, 0.5192], ["O", 0.1046, 0.5032, 0.656], ["O", 0.1643, 0.7459, 0.0118], ["O", 0.2944, 0.9341, 0.4025], ["O", 0.2041, 0.9819, 0.1652], ["Be", 0.5436, 0.2042, 0.088], ["O", 0.3764, 0.8316, 0.2002], ["O", 0.1381, 0.5488, 0.2756], ["Be", 0.7582, 0.0353, 0.8279], ["Be", 0.5911, 0.3744, 0.5258], ["Be", 0.9962, 0.4431, 0.9823], ["Zr", 0.0538, 0.6885, 0.6211], ["O", 0.0914, 0.5225, 0.0363], ["Be", 0.2273, 0.0335, 0.8124], ["O", 0.9336, 0.0016, 0.2092], ["Be", 0.3693, 0.0518, 0.4279], ["Be", 0.2344, 0.439, 0.6224], ["O", 0.0212, 0.9952, 0.6712], ["Be", 0.3746, 0.6539, 0.8569], ["O", 0.5558, 0.0772, 0.6631], ["Be", 0.182, 0.7928, 0.8686], ["Be", 0.0692, 0.676, 0.3134], ["O", 0.1728, 0.9449, 0.9058], ["Be", 0.656, 0.4127, 0.7387], ["O", 0.0934, 0.1853, 0.149], ["O", 0.4644, 0.6202, 0.7571], ["Be", 0.0993, 0.2911, 0.4879], ["O", 0.3125, 0.5975, 0.1334], ["O", 0.4074, 0.185, 0.0625], ["Be", 0.7161, 0.2595, 0.1523], ["O", 0.0066, 0.3021, 0.9442], ["Be", 0.3069, 0.2252, 0.4954], ["O", 0.536, 0.4386, 0.4066], ["O", 0.3303, 0.7868, 0.862], ["Be", 0.7328, 0.5937, 0.6012], ["O", 0.5151, 0.0892, 0.4125], ["Be", 0.8763, 0.7451, 0.4477], ["Be", 0.556, 0.7934, 0.4677], ["O", 0.7308, 0.017, 0.3424], ["Be", 0.8615, 0.7108, 0.217], ["O", 0.8915, 0.5686, 0.6254], ["O", 0.1801, 0.7674, 0.3109], ["O", 0.5854, 0.7436, 0.3377], ["O", 0.7567, 0.6179, 0.2144], ["Be", 0.4219, 0.514, 0.4334], ["Be", 0.1293, 0.2545, 0.8764], ["O", 0.345, 0.9901, 0.7597], ["Be", 0.6149, 0.0907, 0.3144], ["Be", 0.8791, 0.0735, 0.1052], ["Be", 0.4252, 0.8931, 0.8242], ["O", 0.2434, 0.3076, 0.9239], ["Be", 0.3096, 0.4327, 0.8833], ["O", 0.6168, 0.1642, 0.196], ["Be", 0.9148, 0.9477, 0.5961], ["Be", 0.8034, 0.4864, 0.2103], ["Be", 0.1842, 0.4185, 0.2867], ["O", 0.5159, 0.4878, 0.1753], ["Be", 0.0302, 0.7543, 0.0569], ["O", 0.073, 0.7762, 0.7786], ["O", 0.6383, 0.3013, 0.0282], ["Zr", 0.805, 0.3007, 0.9004], ["O", 0.6819, 0.6956, 0.6778], ["O", 0.858, 0.1298, 0.8052], ["O", 0.8403, 0.2094, 0.0876], ["O", 0.2993, 0.17, 0.3621], ["Be", 0.7142, 0.9877, 0.4764], ["Be", 0.4074, 0.09, 0.6969], ["Be", 0.9943, 0.2096, 0.0508], ["Be", 0.967, 0.4637, 0.6781], ["O", 0.3406, 0.4139, 0.737], ["O", 0.3476, 0.5296, 0.5565], ["Be", 0.2551, 0.6318, 0.2667], ["Be", 0.7561, 0.5609, 0.9107], ["O", 0.9374, 0.8283, 0.9874], ["Zr", 0.3146, 0.8729, 0.0391], ["O", 0.9375, 0.4509, 0.2013], ["Zr", 0.8267, 0.2184, 0.6193], ["Be", 0.6291, 0.7595, 0.9941], ["Be", 0.2102, 0.6018, 0.0177], ["Be", 0.8356, 0.9434, 0.2886], ["O", 0.6287, 0.8951, 0.5279], ["O", 0.6855, 0.8851, 0.0221], ["O", 0.7101, 0.2742, 0.4879], ["O", 0.8905, 0.3597, 0.733], ["Be", 0.4181, 0.3038, 0.7021], ["Be", 0.5933, 0.9751, 0.9662], ["Be", 0.8871, 0.5533, 0.476], ["Be", 0.2604, 0.8902, 0.2704], ["O", 0.0116, 0.2121, 0.5689], ["O", 0.467, 0.733, 0.5528], ["O", 0.1382, 0.1437, 0.7877], ["Be", 0.7667, 0.3526, 0.3917], ["Be", 0.3805, 0.4606, 0.1197], ["Zr", 0.4828, 0.6738, 0.2015], ["O", 0.883, 0.4184, 0.4273], ["Be", 0.378, 0.2616, 0.9402], ["O", 0.6774, 0.2701, 0.754], ["Be", 0.0381, 0.5451, 0.1632], ["O", 0.9923, 0.6884, 0.1778], ["O", 0.2224, 0.3208, 0.5457], ["Be", 0.8025, 0.8278, 0.9494], ["Be", 0.7138, 0.6894, 0.3399], ["O", 0.3545, 0.1166, 0.5674], ["O", 0.4276, 0.4042, 0.977], ["O", 0.8605, 0.4773, 0.957], ["O", 0.6571, 0.464, 0.872], ["O", 0.0938, 0.3368, 0.3557], ["Be", 0.5669, 0.4102, 0.9726], ["O", 0.8331, 0.8039, 0.3198], ["Be", 0.5367, 0.7144, 0.6792], ["O", 0.2917, 0.3742, 0.2054], ["O", 0.7668, 0.6364, 0.4592], ["Be", 0.9757, 0.3996, 0.3238], ["Be", 0.5789, 0.1616, 0.7864], ["O", 0.989, 0.6481, 0.4271], ["O", 0.9247, 0.8174, 0.5579], ["O", 0.8008, 0.9002, 0.8142], ["Be", 0.5056, 0.1521, 0.5408], ["Be", 0.0675, 0.1251, 0.6663], ["Zr", 0.2685, 0.1953, 0.1899], ["O", 0.7188, 0.376, 0.2558], ["O", 0.5104, 0.7075, 0.0286], ["O", 0.6524, 0.4702, 0.6173], ["O", 0.4885, 0.2921, 0.5816], ["O", 0.2773, 0.5671, 0.8992], ["O", 0.6414, 0.0801, 0.889], ["O", 0.8121, 0.0402, 0.5671], ["O", 0.4563, 0.9501, 0.9639], ["Be", 0.5817, 0.4274, 0.2779], ["O", 0.984, 0.0645, 0.0074], ["Be", 0.2254, 0.8222, 0.4377], ["Be", 0.6994, 0.7854, 0.7771], ["Be", 0.4073, 0.524, 0.6831], ["O", 0.733, 0.7006, 0.9121], ["Be", 0.5783, 0.9386, 0.6491], ["O", 0.3655, 0.6183, 0.3585]]}, "run_times": ["r²SCAN and HSE06 on the channel's crystal in our DFT code (4 atoms): 11 s on 16 vCPUs (Intel Xeon).", "melt, quench and vibrations of the glass with PET-MAD, 6 runs (141 atoms): 2,813 to 4,764 s each on 4 vCPUs (AMD EPYC).", "r²SCAN relaxation of the glass in our DFT code, 6 runs (141 atoms): 96 to 371 s each on 16 vCPUs (AMD EPYC, Intel Xeon).", "levels of the glass in our DFT code, once with HSE06 and twice with dielectric-dependent PBE0, 6 runs (141 atoms): 132 to 295 s each on 16 vCPUs (AMD EPYC, Intel Xeon).", "melt and quench of the insulator on the channel with PET-MAD, 10 runs (324 atoms): 792 to 4,879 s each on 16 vCPUs (AMD EPYC, Intel Xeon).", "r²SCAN relaxation of the stack in our DFT code, 10 runs (414 atoms): 320 to 986 s each on 16 vCPUs (AMD EPYC, Intel Xeon)."]}